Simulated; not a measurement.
{"property": "core-level binding energies and their shifts (XPS)", "surface": "Si(100)-(2×1), with one Cl on each dimer atom", "species": "N2O (nitrous oxide), after a reaction on the surface. It is split into N2 (with no bond to the surface) and O (bonded to the surface's Si). Within the adsorbate 1 N–O bond opened. Within the slab 1 Si–Si bond opened.", "structure_from": "r²SCAN+rVV10 in our DFT code relaxed it, after a search with a learned potential. That search was for the whole adsorbate and met this product on the way, so other products may lie lower, and the barrier to it wasn't calculated. In that functional it lies at -4.78 eV from the clean slab and the free adsorbate.", "series": ["Core levels of the products of the adsorption of oxidants on Si(100)-(2×1), with one Cl on each dimer atom, changing the oxidant", "Core levels of the products of the adsorption of N2O on the Cl-ended (100) faces of Si and Ge, changing the share of Ge", "Core levels of the products of the adsorption of N2O on Si(100), changing how the surface is ended"], "slab": "The slab was cut from the bulk crystal, with 7 atomic layers and an H-capped back. The lowest 2 layers and their H are held. Here its cell has 56 Si, 16 H, 8 Cl, 2 N and O in all, on 1.18 nm², which makes 0.85 of the added species per nm².", "definition": "A binding energy is the energy that takes one electron out of that atom's core shell, with the other electrons relaxed and the nuclei held, as in the main line of an X-ray photoelectron spectrum (XPS). It counts from the clean face's vacuum level, with the substrate's own lines held where they are on the clean face, as spectra are aligned in practice. A measured spectrum counts from the sample's Fermi level, and so lies several eV lower, so it's the distances between the lines here, the substrate's included, that compare with one. A shift is this line less the other, so that a positive one is a higher binding energy. Its initial-state part is the change in the depth of the shell's Kohn–Sham level without a hole, and its final-state part is the rest, which is negative where the hole is better screened. Satellites, multiplets and vibrations are left out.", "method": "Plane-wave PAW DFT in VASP 6.6.1, in r²SCAN, HSE06 and PBEsol, all on that one structure, with a cutoff of 450 eV, real-space projectors, Gaussian smearing of 0.05 eV, a shifted 2×2 mesh, and the Coulomb kernel cut off across the vacuum. The PAW files are Si_GW, H, Cl_GW, N_GW and O. Each energy is the difference of two self-consistent total energies, with and without the hole (ΔSCF). The hole is spherical and has no spin, and the rest of the core is frozen. The runs have no spin. The electron leaves the slab. Our own classical correction turns the thin slab, with a hole in every cell, into a thick solid with one hole. It treats the hole as a charge in a layered dielectric (after Komsa and Pasquarello, Phys. Rev. Lett. 110, 095505, 2013), whose permittivity is the slab's own answer to a field in r²SCAN. With a hole the bands' fillings are held, with few or no empty bands, so VASP's warnings of too few bands and of their order are expected. The energy is minimised until a step gains under 3 meV, or for at most 16 steps (twice, if those still gain over 30), in PBEsol from the ground state's orbitals, and then in each other functional from the last one's. That aims at the state which grows out of the ground state, though where the hole pulls an empty level down, electrons can drift into it. HSE06 took one point of that mesh, plus r²SCAN's change from there to the whole mesh. Charges are Bader's, from critic2, and count the hole's own. They're only a rough guide to a shift, since a hole makes its atom's basin swell, and the border between two atoms of one element moves easily. So a species' gain of Bader electrons overstates what the hole draws from the slab, most of all where its atom is bonded to the surface. A bond here is a distance within about 0.4 Å of the sum of two covalent radii.", "scale": "The calculation gives only differences, so each functional is made to match one measured line of each element, which no shift depends on: O 1s at 539.9 eV in H2O gas (as given by Ozaki et al., 2016); N 1s at 405.52 eV in NH3 gas (as given by Jana and Herbert, 2023); Si 2p3/2 at 107.1 eV in SiH4 gas (our estimate from the 107.3 eV that Ozaki et al., 2016 give for Si 2p, which we take for the doublet's centre).", "known_errors": "Our lab check was on bare and ended faces of Si, Ge, diamond and SiC, small organic molecules on Si and Ge, and bare III–V faces. r²SCAN missed 31 measured shifts between two lines of one element in one sample by 0.12 eV on average, or 25% of their mean size (HSE06 by 0.12 eV and PBEsol by 0.14 eV), and by 0.6 at most, and had the right sign in 24 of the 25 of 0.2 eV or more. It missed 6 distances between lines of unlike elements by 0.17 eV on average, or 0.06% (HSE06 by 0.16 eV and PBEsol by 0.24 eV), and by 0.3 at most. In a change of those from one species or surface to another it missed by 0.23 eV, or 25% of the changes' mean size. That met our own marks. On the molecules by which we chose the PAW files, r²SCAN's shifts differed on average from those of all-electron PySCF, whose whole core relaxes, by 0.03 eV for O (2%; 8 molecules; 0.05 eV in the final-state part alone), 0.04 eV for N (1%; 8 molecules; 0.02 eV in the final-state part alone) and 0.18 eV for Si (7%; 6 molecules; 0.11 eV in the final-state part alone). In tests on a few insulators and semiconductors, a line moved by 0.03 eV on average and 0.16 at most with the holes twice as far apart, at the same coverage (21 holes, in PBEsol); by 0.03 eV on average and 0.10 at most with a thicker slab (9 holes, in PBEsol); by 0.01 eV on average and 0.08 at most with a finer k-mesh (15 holes, in PBEsol); by 0.03 eV on average and 0.13 at most with a cutoff of 600 eV and exact projectors (9 holes, in r²SCAN). No shift of a surface species from a free molecule was checked against measurements, and such a one also has the error of the face's vacuum level. The lines are for this coverage, and include the field of the species in the other cells. In three PBEsol tests outside metals, a quarter of the coverage moved a line by 0.14 to 0.37 eV, or 14 to 27% of the species' change to the vacuum level. A line also depends on its structure: bonds 0.02 Å shorter moved one molecule's Hf 4f by 0.22 eV.", "substrate": {"about": "Its own lines are of a hole on one atom near the clean slab's middle, which is only 6 Å under its outermost atoms, moved by their initial-state shifts to the mean of that element's atoms there.", "binding_energy_eV": {"Si 2p3/2": {"r²SCAN": 104.93, "HSE06": 105.07, "PBEsol": 105.01}}, "standard_deviation_of_those_atoms'_levels_in_r²SCAN_eV": {"Si": 0.14}, "electronic_permittivity_in_the_slab's_middle_in_r²SCAN": 11.3, "change_of_the_vacuum_level_from_the_clean_face's_in_r²SCAN_eV": -0.01}, "lines": [{"line": "O 1s", "atom": "O1", "which_is": "O, bonded to 2 Si of the surface", "atoms_like_it_with_itself": 1, "bond_lengths_ang": {"surface Si": [1.64, 1.64]}, "height_over_the_clean_face's_outermost_heavy_atom_ang": -1.3, "binding_energy_eV": {"r²SCAN": 537.07, "HSE06": 537.03, "PBEsol": 537.03}, "shifts": [{"from": "free N2O's O bonded to N", "eV": {"r²SCAN": -4.74, "HSE06": -4.65, "PBEsol": -4.79}, "initial-state_part_in_r²SCAN_eV": -1.38, "final-state_part_in_r²SCAN_eV": -3.36}], "in_r²SCAN": {"bader_charge_without_and_with_the_hole_e": [-1.62, -0.95], "species'_gain_of_bader_electrons_with_the_hole": 0.32, "correction_for_the_hole's_images_already_included_eV": 2.51}}, {"line": "N 1s", "atom": "N2", "which_is": "N in N2 (which has no bond to the surface), bonded to N", "atoms_like_it_with_itself": 2, "bond_lengths_ang": {"N": [1.09]}, "height_over_the_clean_face's_outermost_heavy_atom_ang": 2.0, "doubt": "Its energy was slow to settle, probably as electrons drifted into a level that the hole pulls down. So every functional's value may include some or all of that transfer, and a measured line may be split, or lie higher. The hole draws much of an electron from the slab, although its species has no bond to the surface. That state may be weak in a spectrum, whose main line would then lie higher.", "binding_energy_eV": {"r²SCAN": 406.71, "HSE06": 407.16, "PBEsol": 406.76}, "shifts": [{"from": "free N2O's N bonded to N", "eV": {"r²SCAN": -1.8, "HSE06": -1.56, "PBEsol": -1.7}, "initial-state_part_in_r²SCAN_eV": 0.15, "final-state_part_in_r²SCAN_eV": -1.95}], "in_r²SCAN": {"bader_charge_without_and_with_the_hole_e": [null, -0.57], "species'_gain_of_bader_electrons_with_the_hole": 0.54, "correction_for_the_hole's_images_already_included_eV": 2.85}}, {"line": "Si 2p3/2", "atom": "Si3", "which_is": "surface Si bonded to Cl and 2 Si, and to O of the species", "atoms_like_it_with_itself": 2, "bond_lengths_ang": {"Cl": [2.04], "Si": [2.35, 2.35], "species O": [1.64]}, "height_over_the_clean_face's_outermost_heavy_atom_ang": -1.9, "binding_energy_eV": {"r²SCAN": 106.63, "HSE06": 106.75, "PBEsol": 106.53}, "shifts": [{"from": "the substrate's own line", "eV": {"r²SCAN": 1.71, "HSE06": 1.68, "PBEsol": 1.53}, "initial-state_part_in_r²SCAN_eV": 1.08, "final-state_part_in_r²SCAN_eV": 0.63}], "in_r²SCAN": {"bader_charge_without_and_with_the_hole_e": [1.56, 0.67], "correction_for_the_hole's_images_already_included_eV": 2.47}}], "agreement_of_the_functionals": {"shifts_whose_sign_they_agree_on": 3, "shifts_whose_sign_they_disagree_on": 0, "their_mean_span": "0.19 eV, or 7% of the shifts' mean size"}, "clean_face's_top_atoms'_binding_energies_in_r²SCAN_eV": ["Si bonded to Cl and 3 Si, 1.9 Å deep: 105.80", "Si bonded to 4 Si, 3.2 Å deep: 104.85"], "structure": {"about": "In Å, with z along the outward normal. The atoms with lines are numbered, and the rest of the species and the slab's nearest atoms follow.", "cell_ang": [[10.872, 0.0, 0.0], [0.0, 10.872, 0.0], [0.0, 0.0, 23.0]], "atoms": ["O1 0.00 0.00 0.00", "N2 0.77 0.77 3.35", "Si3 1.09 -1.10 -0.54", "N 0.00 0.01 3.45", "Si -1.09 1.09 -0.54", "Cl 1.94 -1.94 1.11", "Si -0.06 -2.69 -1.82", "Si 2.68 0.06 -1.83", "Cl -1.94 1.94 1.10", "Si 0.06 2.68 -1.83", "Si -2.69 -0.06 -1.83"]}, "run_times": ["the ground state of a slab in VASP, in PBEsol and then r²SCAN, with its answer to a field (83 atoms): 432 s on 16 vCPUs (AMD EPYC).", "the ground state of a slab in VASP, in PBEsol and then r²SCAN and then HSE06 (83 atoms): 695 s on 16 vCPUs (AMD EPYC).", "a core hole of a slab in VASP, in PBEsol and then r²SCAN, 3 runs (83 atoms): 209 to 622 s each on 16 vCPUs (AMD EPYC, Intel Xeon).", "a core hole of a slab in VASP, in PBEsol and then r²SCAN and then HSE06, 3 runs (83 atoms): 299 to 574 s each on 16 vCPUs (AMD EPYC, Intel Xeon)."]}